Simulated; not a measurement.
{"formula": "Hf5Ge4", "space_group": "P6_3/mcm", "property": "optical response and colour of a metal", "method": {"name": "r²SCAN", "program": "dft", "known_error": "In our tests on 21 metals, its reflectance near 633 nm missed the measured one by 4 percentage points in the median, but by 19 to 28 in copper, TiN and AuAl₂, and in an earlier test by 38 in VN."}, "notes": ["The spectrum is that of independent particles, without local fields or spin–orbit coupling. The free electrons' damping isn't calculated, but taken as 0.1 eV. The transitions between bands are smeared by 0.1 eV, and their lifetimes, which would smooth peaks and dips, are left out.", "A reflectance is a flat surface's at normal incidence, and the colour is that of its mirror reflection in daylight. They and ε are means over polarisations. The film is free-standing and has that mean ε, and the sunlight is AM1.5G. The sphere is far smaller than the wavelength, and a value for a range is a mean over photon energy.", "The lowest plasmon is taken as the first energy at which ε₁ rises through zero with an ε₂ under 2, or under 5 if that zero is sharp. The strongest peak of energy loss can lie far higher. Over 8 eV ε₁ often grazes zero, so the plasmon can be many eV wide, and another zero could have counted. Its energy hasn't been tested against measurement."], "caution": "The crystal's structure or ground state is in some doubt; see the notes after the results.", "structure": {"cell": {"a": 8.232, "c": 5.627}, "sites": [["Hf", "4d", "1/3", "2/3", 0], ["Hf", "6g", 0.2732, 0, 0.25], ["Ge", "2b", 0, 0, 0], ["Ge", "6g", 0.6081, 0, 0.25]], "relaxed_in": "r²SCAN", "starting_structure": "a calculated one from the Open Quantum Materials Database"}, "values": {"unscreened_plasma_energy_of_free_electrons_eV": 3.36, "least_unscreened_plasma_energy_over_polarisations_eV": 2.63, "polarisation_of_plasmon_and_onset": "along c", "lowest_plasmon_eV": 18.57, "interband_onset_eV": null, "reflectance_percent": {"450 nm": 46, "550 nm": 51, "633 nm": 52, "650 nm": 51}, "permittivity_at_633_nm": {"ε1": 7.3, "ε2": 22}, "interband_ε2": {"0.5 eV": 45, "0.75 eV": 26, "1 eV": 25, "1.25 eV": 23, "1.5 eV": 22, "2 eV": 22, "3 eV": 14, "5 eV": 12}, "colour_CIELAB": {"L*": 77, "a*": -1, "b*": 5, "C*": 5}, "sunlight_absorbed_by_an_opaque_piece_percent": 47, "daylight_through_a_10_nm_film_percent": 22, "width_of_hyperbolic_range_eV": 0.0, "absorption_of_a_small_sphere_in_water_um2_per_um3": {"400 to 700 nm": 13, "700 to 1350 nm": 5.0}, "mean_interband_ε2_from_800_to_2500_nm": 26}, "ground_state": {"method": "r²SCAN", "program": "dft", "energy_above_hull_meV_per_atom": 28, "magnetic_order": "none"}, "notes_on_the_results": {"notes": ["The free electrons' plasma energy is 3.36 eV (2.6 across c and 4.5 along c). The plasmon is given for light polarised along c, where the crystal conducts best. That polarisation's ε₁ first rises through zero at 1.37 eV, but with an ε₂ of 23 that is too damped to count as a plasmon. The lowest zero that is sharp, or has little loss, is the plasmon at 18.57 eV.", "For light polarised along c, the ε₂ of the transitions between bands is already over 1 at 0.3 eV, the lowest energy that is looked at, so no onset is given. A clear window, in which it stays under 1 just above the plasmon, is looked for only where the plasmon lies under 5 eV.", "At 633 nm, depending on the polarisation, it reflects 50% across c and 56% along c, a contrast of 6 points.", "The absorption of a small sphere of it in water has no strong, clear peak between 0.5 and 5 eV, but rises to 40 μm² per μm³ by 5 eV. The sphere's plasmon needs ε₁ near −3.5 and a small ε₂.", "From 4.22 eV to 5.35 eV, ε₁ is negative for one polarisation and positive for another, and that is the widest of several such stretches. But to count as hyperbolic it has to be larger in size than ε₂ in both, and no such range is 0.05 eV wide. Within that stretch it comes nearest at 4.84 eV, where ε is 1.8 + 12i across c and −1.5 + 10i along c.", "The remaining notes are on the crystal's structure and ground state.", "The crystal lies 28 meV per atom above another structure of this formula, one from the Materials Project in space group Pnma."]}, "run_times": {"this_property": ["r²SCAN single point with independent-particle optics (18 atoms, 216 k-points, 335 bands, k·p interpolation between the k-points): 9.8 min on 4 vCPUs (Intel Xeon)."]}}